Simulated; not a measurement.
{"formula": "Na6Si3OS8", "space_group": "P2_1/c", "property": "relaxed structure and ground state", "method": {"name": "vdW-DF-cx", "program": "VASP 6.6.1", "in_general": "The crystal is relaxed with density functional theory in VASP, a plane-wave PAW code, using vdW-DF-cx, a nonlocal van der Waals functional, with spin. DFT starts from a learned potential's guess (PET-MAD or PET-OMat) where that lies near the starting structure, and from the starting structure too where the guess goes far. A few collinear magnetic orders are tried wherever a moment survives, and the relaxation keeps the starting symmetry unless such an order lowers it. All this is at 0 K, for perfectly ordered crystals, without zero-point energy, spin–orbit coupling or a Hubbard U. VASP gives the energies, forces and stresses, and our own optimiser moves the atoms and the cell, with the stress corrected for the finite cutoff."}, "values": {"volume_Å3_per_atom": 21.89, "density_g_per_cm3": 2.08, "formation_energy_eV_per_atom": -1.239, "band_gap_eV": 3.49, "least_direct_gap_eV": 3.57, "magnetic_order": "none"}, "structure": {"cell": {"a": 6.802, "b": 14.392, "c": 17.459, "beta": 112.76}, "sites": [["Na", "4e", 0.0126, 0.075, 0.091], ["Na", "4e", 0.0652, 0.65, 0.859], ["Na", "4e", 0.109, 0.1886, 0.33], ["Na", "4e", 0.278, 0.0615, 0.5302], ["Na", "4e", 0.3459, 0.5048, 0.2921], ["Na", "4e", 0.4582, 0.17, 0.9874], ["Si", "4e", 0.1959, 0.6436, 0.6511], ["Si", "4e", 0.3058, 0.6444, 0.1244], ["Si", "4e", 0.485, 0.2336, 0.1746], ["O", "4e", 0.1876, 0.7438, 0.1288], ["S", "4e", 0.0854, 0.54, 0.1222], ["S", "4e", 0.0981, 0.1131, 0.8418], ["S", "4e", 0.2032, 0.2469, 0.0692], ["S", "4e", 0.2439, 0.6789, 0.3398], ["S", "4e", 0.2897, 0.5594, 0.5732], ["S", "4e", 0.4067, 0.142, 0.2593], ["S", "4e", 0.42, 0.6372, 0.0295], ["S", "4e", 0.4457, 0.6265, 0.7763]], "relaxed_in": "vdW-DF-cx", "starting_structure": "a measured one from the Crystallography Open Database", "before_relaxation": {"space_group": "P2_1/c", "cell": {"a": 6.801, "b": 14.341, "c": 17.514, "beta": 112.29}, "sites": [["Na", "4e", 0.0116, 0.0765, 0.0881], ["Na", "4e", 0.0699, 0.6512, 0.8616], ["Na", "4e", 0.1075, 0.186, 0.327], ["Na", "4e", 0.2742, 0.0625, 0.5278], ["Na", "4e", 0.3455, 0.5009, 0.2918], ["Na", "4e", 0.4573, 0.1704, 0.9873], ["Si", "4e", 0.1939, 0.6462, 0.6509], ["Si", "4e", 0.3045, 0.6436, 0.1243], ["Si", "4e", 0.4916, 0.2331, 0.1772], ["O", "4e", 0.186, 0.7423, 0.1277], ["S", "4e", 0.0889, 0.539, 0.1229], ["S", "4e", 0.0972, 0.1156, 0.8424], ["S", "4e", 0.2138, 0.2475, 0.0738], ["S", "4e", 0.2456, 0.6774, 0.3407], ["S", "4e", 0.2883, 0.5613, 0.5746], ["S", "4e", 0.4139, 0.1415, 0.2609], ["S", "4e", 0.4199, 0.6358, 0.0308], ["S", "4e", 0.4365, 0.6293, 0.7738]]}}, "measured": ["The calculation began from the structure of COD 7044187 (Wu et al., Dalton Trans., 2017, doi:10.1039/C7DT03125D)."], "notes_on_the_results": {"notes": ["Relaxed Na₆Si₃OS₈: space group P2_1/c, 72 atoms in the primitive cell, 21.89 Å³ per atom, 2.08 g/cm³", "Neighbours: Na1 and Na4 have 6 S at 2.80 to 3.30 Å [NaS₆ octahedron, uneven bonds, angles 65 to 103°]. Na2 has 6 S at 2.82 to 3.43 Å [1 more S at 3.90 Å]. Na3 has 1 O at 2.52 Å, 5 S at 2.81 to 3.28 Å and 2 Si at 3.28 Å. Na5 has 6 S at 2.76 to 2.95 Å [NaS₆ octahedron, angles 74 to 106°]. Na6 has 5 S at 2.83 to 2.94 Å [distorted NaS₅ square pyramid]. Si1 and Si2 have 1 O at 1.66 Å and 3 S at 2.09 to 2.21 Å [SiOS₃ tetrahedron, angles 104 to 117°]. Si3 has 4 S at 2.09 to 2.20 Å [SiS₄ tetrahedron, angles 104 to 118°]. O has 2 Si at 1.66 Å (152° apart) and 1 Na at 2.52 Å. S1, S2, S4 and S7 have 1 Si at 2.09 to 2.11 Å and 5 Na at 2.76 to 3.28 Å. S3 and S5 have 1 Si at 2.09 to 2.10 Å and 4 Na at 2.80 to 2.98 Å. S6 has 2 Si at 2.20 and 2.21 Å (105° apart) and 3 Na (1 at 2.83, 1 at 2.95 and 1 at 3.26 Å). S8 has 2 Si at 2.17 and 2.20 Å (105° apart) and 3 Na (1 at 2.88, 1 at 3.30 and 1 at 3.43 Å). The shortest Si–Si distance is 3.22 Å and Na–Na 3.50 Å.", "Formation energy: −1.239 eV per atom, from bcc Na (space group Im-3m), Si (space group Fd-3m), O₂ molecules and orthorhombic S₈ (space group Fddd).", "Magnetism: no moments survive from a start with parallel spins.", "Band gap (vdW-DF-cx): 3.49 eV, indirect, from the zone-boundary point k = (0.5, 0, 0) to Γ. The least direct gap is 3.57 eV, at Γ. Here k is in the reciprocal axes of the conventional cell."]}, "run_times": {"this_calculation": ["The learned potential PET-MAD, first guess at the structure, which DFT may not use (72 atoms): 26 s on 4 vCPUs (AMD EPYC).", "VASP, vdW-DF-cx single point, 2 runs (72 atoms): 7.8 min (4 k-points, spin-polarised, light settings) and 16 min (16 k-points) on 32 vCPUs (Intel Xeon).", "The learned potential PET-OMat, finite-difference Hessian to precondition DFT's relaxation (72 atoms): 28 s on 4 vCPUs (AMD EPYC).", "VASP, vdW-DF-cx relaxation (72 atoms, 4 k-points, 4 steps): 26 min on 32 vCPUs (Intel Xeon).", "VASP, vdW-DF-cx single point with band energies (72 atoms, 8 k-points, bands at 68 k-points): 49 min on 32 vCPUs (Intel Xeon).", "Together these used 53 vCPU-hours."]}}